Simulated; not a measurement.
{"formula": "Ti4Ni2Al5", "space_group": "P2/m", "property": "optical response and colour of a metal", "method": {"name": "r²SCAN", "program": "dft", "known_error": "In our tests on 21 metals, its reflectance near 633 nm missed the measured one by 4 percentage points in the median, but by 19 to 28 in copper, TiN and AuAl₂, and in an earlier test by 38 in VN."}, "notes": ["The spectrum is that of independent particles, without local fields or spin–orbit coupling. The free electrons' damping isn't calculated, but taken as 0.1 eV. The transitions between bands are smeared by 0.1 eV, and their lifetimes, which would smooth peaks and dips, are left out.", "A reflectance is a flat surface's at normal incidence, and the colour is that of its mirror reflection in daylight. They and ε are means over polarisations. The film is free-standing and has that mean ε, and the sunlight is AM1.5G. The sphere is far smaller than the wavelength, and a value for a range is a mean over photon energy.", "The lowest plasmon is taken as the first energy at which ε₁ rises through zero with an ε₂ under 2, or under 5 if that zero is sharp. The strongest peak of energy loss can lie far higher. Over 8 eV ε₁ often grazes zero, so the plasmon can be many eV wide, and another zero could have counted. Its energy hasn't been tested against measurement."], "values": {"unscreened_plasma_energy_of_free_electrons_eV": 2.8, "least_unscreened_plasma_energy_over_polarisations_eV": 2.21, "polarisation_of_plasmon_and_onset": "in the direction in which the crystal conducts best", "lowest_plasmon_eV": 16.13, "interband_onset_eV": null, "reflectance_percent": {"450 nm": 53, "550 nm": 56, "633 nm": 58, "650 nm": 58}, "permittivity_at_633_nm": {"ε1": -1.6, "ε2": 25}, "interband_ε2": {"0.5 eV": 71, "0.75 eV": 52, "1 eV": 36, "1.25 eV": 36, "1.5 eV": 32, "2 eV": 24, "3 eV": 14, "5 eV": 12}, "plasmonic_quality_−ε1/ε2_at_633_nm": 0.06, "colour_CIELAB": {"L*": 80, "a*": 1, "b*": 4, "C*": 4}, "sunlight_absorbed_by_an_opaque_piece_percent": 41, "daylight_through_a_10_nm_film_percent": 21, "width_of_hyperbolic_range_eV": 0.0, "absorption_of_a_small_sphere_in_water_um2_per_um3": {"400 to 700 nm": 15, "700 to 1350 nm": 4.3}, "mean_interband_ε2_from_800_to_2500_nm": 44}, "structure": {"cell": {"a": 6.783, "b": 2.979, "c": 8.366, "beta": 94.41}, "sites": [["Ti", "2m", 0.2772, 0, 0.564], ["Ti", "2m", 0.3145, 0, 0.1412], ["Ni", "2n", 0.424, 0.5, 0.3642], ["Al", "1b", 0, 0.5, 0], ["Al", "2n", 0.0436, 0.5, 0.3283], ["Al", "2n", 0.3381, 0.5, 0.8558]], "relaxed_in": "r²SCAN", "starting_structure": "a calculated one from the Alexandria database"}, "ground_state": {"method": "r²SCAN", "program": "dft", "energy_above_hull_meV_per_atom": 104, "magnetic_order": "none"}, "notes_on_the_results": {"notes": ["The free electrons' plasma energy is 2.80 eV (3.6 along b, 2.4 at 17° from a and 2.2 at 21° from c). The plasmon is given for light polarised in the direction in which the crystal conducts best. That polarisation's ε₁ first rises through zero at 1.01 eV, but with an ε₂ of 33 that is too damped to count as a plasmon. The lowest zero that is sharp, or has little loss, is the plasmon at 16.13 eV.", "For light polarised in the direction in which the crystal conducts best, the ε₂ of the transitions between bands is already over 1 at 0.3 eV, the lowest energy that is looked at, so no onset is given. A clear window, in which it stays under 1 just above the plasmon, is looked for only where the plasmon lies under 5 eV.", "At 633 nm, by axis, ε is −4.2 + 26i at 20° from c, −2.0 + 23i along b and 1.5 + 26i at 16° from a. Depending on the polarisation, the reflectance runs from 57 to 61%, a contrast of 3 points by the unrounded values.", "The absorption of a small sphere of it in water has no strong, clear peak between 0.5 and 5 eV, but rises to 43 μm² per μm³ by 5 eV. The sphere's plasmon needs ε₁ near −3.5 and a small ε₂.", "From 3.68 eV to 5.08 eV, ε₁ is negative for one polarisation and positive for another, and that is the widest of several such stretches. But to count as hyperbolic it has to be larger in size than ε₂ in both, and no such range is 0.05 eV wide. Within that stretch it comes nearest at 4.89 eV, where ε is −1.9 + 13i along b and 1.7 + 12i along a."]}, "run_times": {"this_property": ["r²SCAN single point with independent-particle optics (11 atoms, 360 k-points, 180-point k-mesh for the optics, 134 bands, k·p interpolation between the k-points): 38 s on 16 vCPUs (Intel Xeon)."]}}